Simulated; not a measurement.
{"molecule": "P(vinyl)3", "what": "How trivinylphosphine ionises, takes up an electron and breaks into ions, in the gas", "formula": "C6H9P", "ligands": {"vinyl": "vinyl"}, "about": "Each species is calculated as one molecule in vacuum, in its lowest form found. Molecules are chosen to fill series, and some have never been made.", "series": ["The ions of M(vinyl)3, in the gas", "The ions of PX3, in the gas", "The ions of PH₃₋ₙ(vinyl)ₙ, in the gas", "The ions of P(vinyl)ₙ, in the gas", "Ions by the loss of vinyl from M(vinyl)3, in the gas", "Ions by the loss of X from PX3, in the gas", "Ions by the loss of vinyl from P(vinyl)ₙ, in the gas"], "method": {"program": "PySCF 2.15.1, with density fitting. Our own code converges most of its orbitals, by direct minimisation, moves the atoms, and does some of its sums in a faster order.", "structures": "Relaxed in ωB97X-D3(BJ) and def2-TZVP (def2-SVP on C and H past 12 atoms), with core potentials beyond Kr, and with diffuse s and p functions for an anion. Differences of its forces gave the harmonic vibrations. Hirshfeld's charges and spins rest on spherical, spin-restricted Hartree–Fock atoms in their ground configurations, with fractional fillings.", "search": "A neutral's shapes, conformers and spins were searched with the learned potential OrbMol-v2, and then with DFT. Each ion was relaxed in its likely spins, first in def2-SVP, from the neutral's structure, from forms that the potential proposed and, with up to 8 atoms, from stretched and bent ones. It's the lowest form that any start reached, even if its bonds changed. Other isomers weren't searched for, and may lie lower.", "energies": "Differences of single points on those structures, with all electrons and scalar relativity (X2C), in x2c-TZVPPall with diffuse s, p and d functions (on H, x2c-TZVPall with a diffuse s). Each electronic state is the lowest found in ωB97X-D3(BJ), and the other methods start from it. Open shells are unrestricted, and so is a singlet where that was found to lower it. The main method is ωB97M-V, whose VV10 term is added after convergence, and B2GP-PLYP is a double hybrid. Each species has the spin that is lowest in ωB97M-V, unless all three other functionals put another lower. PBE0, and r²SCAN more so, tend to spread a hole or an extra electron too widely, which makes such ions too stable. An anion counts only if it holds its electron, in ωB97M-V and at its own structure, since the energy of one that doesn't depends on the basis.", "CCSD(T)": "On BHandHLYP's determinant of the same state, in x2c-QZVPPall with diffuse s to f functions (on H, x2c-TZVPPall with diffuse s and p). The empty orbitals are cut to the natural ones with fillings over about 10⁻⁴, and MP2 adds the rest. The valence is correlated, with the outer core of groups 1 to 12 and the filled d shell of groups 13 and 14. It isn't extrapolated to a complete basis.", "shared_terms": "Every method's value includes the same spin–orbit shift, from two-component X2C with Boettger's screening, in a split-valence basis, with 30% exact and 70% non-collinear Slater exchange, whose spin part is scaled where a transition metal's spin would otherwise change. In tests that scaling itself lowered a state by up to 0.14 eV (2% of an ionisation energy), and which states had it isn't recorded. The shift can also miss much of a degenerate level's lowering, which matters most in small radicals of heavy metals. Adiabatic values and thresholds are for 0 K, with the same unscaled zero-point energies. Vertical ones have none. An affinity is positive where the anion lies below the neutral.", "neutrals_whose_search_was_refined_in_PBE0-D3(BJ)_in_dft": ["P(vinyl)3", "P(vinyl)2", "C2H3"]}, "checks_against_measurements": ["On 58 measured vertical ionisation energies of main-group molecules (all closed-shell, and mostly halides, hydrides and organics), ωB97M-V is off by a mean of 0.14 eV (1.3%), which passes the limit of 3% that was set beforehand, as do its trends. It had no case like this one, so this counts as unchecked.", "On 34 measured adiabatic ionisation energies of main-group molecules (mostly small hydrides, halides and alkyls, and none of Ga, In, Sn or Zn), ωB97M-V is off by a mean of 0.16 eV (1.6%), which passes the limit of 3% that was set beforehand, as do its trends. It had no case like this one, so this counts as unchecked.", "On 16 measured thresholds of dissociative ionisation (of halomethanes, three hydrides and three carbonyls), ωB97M-V is off by a mean of 0.25 eV (2.1%), which passes the limit of 3% that was set beforehand, as do its trends. It had no case like this one, so this counts as unchecked.", "Vertical affinities and the other thresholds have no check of their own."], "check_of_the_search": "120 of these molecules, of up to 25 atoms, were drawn at random and calculated again from other starts, with twice the search. Of 63 main-group ones, 59 kept their ionisation energies and adiabatic affinity within 0.05 eV (about 0.5% of an ionisation energy), and in 1 a value changed by over 0.2 eV or only one search found the ion. Of 57 with a transition metal, 54 kept their ionisation energies and adiabatic affinity within 0.05 eV (about 0.5% of an ionisation energy), and in none a value changed by over 0.2 eV or only one search found the ion.", "check_in_a_second_code": "Psi4 1.11 repeated ωB97M-V's single points for 56 small molecules drawn at random, from its own first guess and with no search for the electronic state. Of 99 adiabatic ionisation energies and affinities, 88 agree within 0.02 eV (about 0.2% of an ionisation energy, or 1% of an affinity), and 9 differ by over 0.1 eV. In 8 of those Psi4's total energies are the higher, as they would be if it stopped in a higher state. The median difference is 0.3 meV. ", "ionisation": {"vertical_ionisation_energy": {"eV": {"ωB97M-V": 8.26, "PBE0-D3(BJ)": 8.06, "r²SCAN-D4": 7.98, "B2GP-PLYP-D3(BJ)": 8.2, "CCSD(T)": 8.36}, "agreement": "They agree on its sign, and span 0.38 eV (5% of ωB97M-V's).", "of_which_eV": {"spin–orbit": 0.0}}, "adiabatic_ionisation_energy": {"eV": {"ωB97M-V": 7.58, "PBE0-D3(BJ)": 7.36, "r²SCAN-D4": 7.28, "B2GP-PLYP-D3(BJ)": 7.53, "CCSD(T)": 7.67}, "agreement": "They agree on its sign, and span 0.39 eV (5% of ωB97M-V's).", "of_which_eV": {"zero-point": -0.01, "spin–orbit": 0.0}}, "the_ion's_relaxation_from_the_neutral's_structure_in_ωB97M-V_eV": -0.67, "the_orbital_that_is_emptied_in_ωB97M-V": {"percent_on": {"P 3p": 49, "C 2p": 36, "P 3s": 10}, "rms_radius_Å": 2.0, "without_that_electron_it_is_a": "doublet"}}, "attachment": {"notes": ["At the neutral's structure, P(vinyl)3⁻ isn't bound in these calculations, so no vertical affinity is given.", "The lowest form found of P(vinyl)3⁻ doesn't hold its electron in ωB97M-V."]}, "breaking": {"a_threshold_is": "The least energy that an electron has to bring, for two parts at rest in their lowest forms. An ion can appear later than that, since no barrier or rate of breaking is calculated, and attachment happens only at the molecule's resonances, which aren't calculated either. A negative threshold means that the step gives out energy. To break a bond into neutrals or an ion pair, an electron usually has to excite the molecule first, which can take several eV more than the energy given. Only the breaks that are listed were calculated, and another, such as one within a ligand or the loss of H2 or HX, may need less.", "breaks": [{"parts": [{"species": "P(vinyl)2", "name": "divinylphosphorus", "spins": {"P(vinyl)2": "doublet", "P(vinyl)2⁺": "singlet", "P(vinyl)2⁻": "singlet"}, "in_ωB97M-V_eV": {"adiabatic ionisation energy": 7.33, "adiabatic electron affinity": 1.31}}, {"species": "C2H3", "name": "vinyl radical", "spins": {"C2H3": "doublet", "C2H3⁺": "singlet", "C2H3⁻": "singlet"}, "in_ωB97M-V_eV": {"adiabatic ionisation energy": 8.45, "adiabatic electron affinity": 0.7}}], "thresholds": [{"bond dissociation energy at 0 K": "P(vinyl)3 → P(vinyl)2 + C2H3", "eV": {"ωB97M-V": 3.14, "PBE0-D3(BJ)": 3.01, "r²SCAN-D4": 2.77, "B2GP-PLYP-D3(BJ)": 3.16, "CCSD(T)": 3.17}, "agreement": "They agree on its sign, and span 0.40 eV (13% of ωB97M-V's).", "of_which_eV": {"zero-point": -0.22, "spin–orbit": 0.0}}, {"dissociative ionisation": "e⁻ + P(vinyl)3 → P(vinyl)2⁺ + C2H3 + 2 e⁻", "eV": {"ωB97M-V": 10.48, "PBE0-D3(BJ)": 10.51, "r²SCAN-D4": 10.36, "B2GP-PLYP-D3(BJ)": 10.46, "CCSD(T)": 10.64}, "agreement": "They agree on its sign, and span 0.28 eV (3% of ωB97M-V's).", "of_which_eV": {"zero-point": -0.18, "spin–orbit": 0.0}, "dissociation_energy_of_P(vinyl)3⁺_into_these_in_ωB97M-V_eV": 2.9}, {"dissociative ionisation": "e⁻ + P(vinyl)3 → P(vinyl)2 + C2H3⁺ + 2 e⁻", "eV": {"ωB97M-V": 11.6, "PBE0-D3(BJ)": 11.71, "r²SCAN-D4": 11.53, "B2GP-PLYP-D3(BJ)": 11.74, "CCSD(T)": 11.79}, "agreement": "They agree on its sign, and span 0.26 eV (2% of ωB97M-V's).", "of_which_eV": {"zero-point": -0.27, "spin–orbit": 0.0}, "dissociation_energy_of_P(vinyl)3⁺_into_these_in_ωB97M-V_eV": 4.02}, {"dissociative attachment": "e⁻ + P(vinyl)3 → P(vinyl)2⁻ + C2H3", "eV": {"ωB97M-V": 1.84, "PBE0-D3(BJ)": 1.7, "r²SCAN-D4": 1.45, "B2GP-PLYP-D3(BJ)": 1.8, "CCSD(T)": 1.81}, "agreement": "They agree on its sign, and span 0.39 eV (21% of ωB97M-V's).", "of_which_eV": {"zero-point": -0.27, "spin–orbit": 0.0}}, {"dissociative attachment": "e⁻ + P(vinyl)3 → P(vinyl)2 + C2H3⁻", "eV": {"ωB97M-V": 2.44, "PBE0-D3(BJ)": 2.49, "r²SCAN-D4": 2.31, "B2GP-PLYP-D3(BJ)": 2.56, "CCSD(T)": 2.5}, "agreement": "They agree on its sign, and span 0.25 eV (10% of ωB97M-V's).", "of_which_eV": {"zero-point": -0.24, "spin–orbit": 0.0}}, {"ion pair": "e⁻ + P(vinyl)3 → P(vinyl)2⁺ + C2H3⁻ + e⁻", "eV": {"ωB97M-V": 9.78, "PBE0-D3(BJ)": 9.98, "r²SCAN-D4": 9.9, "B2GP-PLYP-D3(BJ)": 9.86, "CCSD(T)": 9.97}, "agreement": "They agree on its sign, and span 0.20 eV (2% of ωB97M-V's).", "of_which_eV": {"zero-point": -0.2, "spin–orbit": 0.0}}]}], "notes": ["In ωB97M-V the lowest dissociative ionisation here is e⁻ + P(vinyl)3 → P(vinyl)2⁺ + C2H3 + 2 e⁻, at 10.48 eV. It's the lowest in the other methods too.", "In ωB97M-V the lowest dissociative attachment here is e⁻ + P(vinyl)3 → P(vinyl)2⁻ + C2H3, at 1.84 eV. It's the lowest in the other methods too."]}, "structures": [{"species": "P(vinyl)3", "spin": "singlet", "in_ωB97X-D3(BJ)": {"parts": [{"part": "P", "count": 1, "Hirshfeld_charge_e": 0.13}, {"part": "vinyl", "count": 2, "distances_Å": {"P–C": 1.818}, "Hirshfeld_charge_e": -0.06}, {"part": "vinyl", "count": 1, "distances_Å": {"P–C": 1.814}, "Hirshfeld_charge_e": -0.02}], "angles_degrees": {"C–P–C": [99, 101]}, "zero_point_energy_eV": 3.546, "atoms_Å": "P 0.000 0.000 0.000; C 0.531 -1.768 -2.125; C 0.624 -1.498 -0.820; H 0.996 -2.661 -2.556; H -0.004 -1.105 -2.814; H 1.184 -2.179 -0.167; C -2.139 -0.514 1.756; C -0.888 -0.788 1.377; H -2.580 -0.979 2.644; H -2.767 0.193 1.203; H -0.286 -1.489 1.970; C -1.508 1.681 -1.586; C -1.377 0.447 -1.092; H -2.341 1.955 -2.244; H -0.782 2.467 -1.347; H -2.108 -0.334 -1.339"}}, {"species": "P(vinyl)3⁺", "spin": "doublet", "⟨S²⟩_in_ωB97M-V": 0.78, "starts_relaxed": {"by the learned potential": 36, "by DFT": 3}, "in_ωB97X-D3(BJ)": {"parts": [{"part": "P", "count": 1, "Hirshfeld_charge_e": 0.42, "Hirshfeld_spin": 0.53}, {"part": "vinyl", "count": 2, "distances_Å": {"P–C": 1.748}, "Hirshfeld_charge_e": 0.2, "Hirshfeld_spin": 0.2}, {"part": "vinyl", "count": 1, "distances_Å": {"P–C": 1.775}, "Hirshfeld_charge_e": 0.18, "Hirshfeld_spin": 0.07}], "angles_degrees": {"C–P–C": [114, 115]}, "zero_point_energy_eV": 3.537, "atoms_Å": "P 0.000 0.000 0.000; C 1.540 -1.072 -1.962; C 1.158 -1.125 -0.669; H 2.289 -1.768 -2.351; H 1.113 -0.348 -2.664; H 1.608 -1.833 0.035; C -2.008 -0.068 1.814; C -0.837 -0.601 1.411; H -2.510 -0.437 2.714; H -2.501 0.740 1.262; H -0.333 -1.386 1.985; C -0.782 2.070 -1.588; C -1.037 0.819 -1.185; H 0.063 2.649 -1.199; H -1.424 2.561 -2.326; H -1.890 0.245 -1.568"}}], "run_times": ["ωB97X-D3(BJ) relaxations of a neutral species, with its vibrations, and its single points in four functionals and with spin–orbit coupling, and its ions at that structure, its Hartree–Fock orbitals and its dipole in small fields, in PySCF (16 atoms): 319 s on 8 vCPUs (AMD EPYC).", "CCSD(T) in a quadruple-zeta basis, in PySCF, 3 runs (16 atoms): 478 to 1,318 s each on 16 vCPUs (AMD EPYC).", "search over the ions' shapes, conformers and spins, with the learned potential OrbMol-v2, 3 runs (5 to 16 atoms): 47 to 116 s each on 4 vCPUs (AMD EPYC).", "ωB97X-D3(BJ) relaxations of a cation, with its vibrations, and its single points in four functionals and with spin–orbit coupling, in PySCF (16 atoms): 516 s on 8 vCPUs (AMD EPYC).", "ωB97X-D3(BJ) relaxations of an anion, in PySCF (16 atoms): 566 s on 8 vCPUs (AMD EPYC).", "ωB97X-D3(BJ) relaxations of a neutral species, with its vibrations, and its single points in four functionals and with spin–orbit coupling, and its ions at that structure, its Hartree–Fock orbitals and its dipole in small fields, in PySCF, 2 runs (5 to 11 atoms): 86 to 547 s each on 4 vCPUs (AMD EPYC).", "CCSD(T) in a quadruple-zeta basis, in PySCF, 6 runs (11 atoms): 70 to 467 s each on 8 vCPUs (AMD EPYC, Intel Xeon).", "ωB97X-D3(BJ) relaxations of a cation, with its vibrations, and its single points in four functionals and with spin–orbit coupling, in PySCF, 2 runs (5 to 11 atoms): 48 to 395 s each on 4 vCPUs (AMD EPYC).", "ωB97X-D3(BJ) relaxations of an anion, with its vibrations, and its single points in four functionals and with spin–orbit coupling, in PySCF, 2 runs (5 to 11 atoms): 56 to 670 s each on 4 vCPUs (AMD EPYC).", "CCSD(T) in a quadruple-zeta basis, in PySCF, 3 runs (5 atoms): 15 to 20 s each on 4 vCPUs (AMD EPYC)."]}